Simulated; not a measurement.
{"formula": "Y3Pt2Ag", "space_group": "Cmmm", "property": "Bader charges", "method": {"name": "r²SCAN, with Bader's analysis of the density", "program": "our DFT code", "known_error": "In our tests on over 100 crystals, our DFT code's and VASP's mean charges of an element differed by 0.01 e in the median, and by about 0.3 e at most, in perchlorates, where our DFT code's match a calculation with all the electrons."}, "notes": ["A Bader charge is not an oxidation state: in a salt it's usually smaller, and in an alloy it also counts how the atoms share the space.", "Our own script averages the atoms' charges, and gives any maximum of the density on a bond between two like atoms of a non-metal or metalloid to those atoms.", "Electrons between the atoms, as in an electride, count as an atom's unless the density has a maximum there.", "The values leave out spin–orbit coupling."], "structure": {"cell": {"a": 4.991, "b": 14.878, "c": 3.534}, "sites": [["Y", "2a", 0, 0, 0], ["Y", "4i", 0, 0.3268, 0], ["Pt", "4j", 0, 0.162, 0.5], ["Ag", "2c", 0.5, 0, 0.5]], "relaxed_in": "r²SCAN", "starting_structure": "a calculated one from the Alexandria database"}, "values": {"mean_charges_e": {"Y": 1.71, "Pt": -1.95, "Ag": -1.21}, "mean_basin_volumes_Å3": {"Y": 15.2, "Pt": 29.8, "Ag": 26.2}}, "ground_state": {"method": "r²SCAN", "program": "our DFT code", "energy_above_hull_meV_per_atom": 48, "magnetic_order": "none"}, "run_times": {"this_property": ["Our DFT code, r²SCAN single point with Bader charges (6 atoms, 640 k-points): 20 s on 4 vCPUs (AMD EPYC)."]}}